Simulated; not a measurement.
{"formula": "Pt2Sc2O7", "space_group": "Fd-3m", "property": "Seebeck coefficient against doping and temperature", "of": {"carriers": "holes"}, "method": {"name": "Boltzmann equation at a constant relaxation time, on HSE06's bands with spin–orbit coupling, as our own script fitted them to its levels and r²SCAN's", "program": "The DFT code and BoltzTraP2 26.3.1", "known_error": "In our only tests with gaps over 1 eV in r²SCAN, on three oxides and TiCoSb, whose gaps reach 2.2 eV, it fell short of all 14 measured coefficients, typically by a third."}, "notes": ["BoltzTraP2 interpolated the bands from 42 k-points that symmetry leaves distinct, and misses further points near the edges by about 1 meV.", "Each mass is that of one parabolic band with as many holes and the same conductivity or Seebeck coefficient.", "While one sign of carrier conducts, the coefficient depends on how the relaxation time changes with energy, and not on its length. The second set of values has scattering in proportion to the density of states, which in doped crystals missed measurements by more, nearly always falling short, and sometimes had the wrong sign.", "Doping only moves the Fermi level in the static crystal's bands, which is crude at 10²¹ per cm³. Phonon drag and polarons are left out, and whether the crystal can be so doped or so heated isn't calculated.", "The remaining notes are on the crystal's structure and ground state.", "In our tests on compounds of Rh, Ir, Pd, Pt or Au with oxygen or a halogen, the gap in r²SCAN was typically 30 to 50% narrower than HSE06's, which may itself be too wide."], "caution": "Some of these results are doubtful; see the notes after them.", "values": {"net_doping_per_cm3": [1e+18, 1e+19, 1e+20, 1e+21], "seebeck_coefficient_microvolt_per_K": {"300 K": [752, 554, 356, 163], "600 K": [809, 610, 412, 214], "900 K": [837, 639, 440, 241]}, "seebeck_coefficient_with_scattering_by_density_of_states_microvolt_per_K": {"300 K": [713, 514, 317, 131], "600 K": [794, 596, 398, 205], "900 K": [839, 641, 443, 247]}, "conductivity_over_relaxation_time_1e18_per_ohm_m_s": {"300 K": [0.0081, 0.081, 0.8, 7.4], "600 K": [0.006, 0.06, 0.59, 5.6], "900 K": [0.0048, 0.048, 0.47, 4.5]}, "fermi_level_below_the_valence_band_top_eV": {"300 K": [-0.17, -0.11, -0.05, 0.02], "600 K": [-0.39, -0.27, -0.15, -0.03], "900 K": [-0.63, -0.45, -0.27, -0.08]}, "conductivity_mass_in_electron_masses": {"300 K": [3.5, 3.5, 3.5, 3.8], "600 K": [4.7, 4.7, 4.7, 5.0], "900 K": [5.9, 5.9, 5.9, 6.2]}, "seebeck_mass_in_electron_masses": {"300 K": [7.4, 7.4, 7.4, 6.9], "600 K": [5.7, 5.7, 5.7, 5.4], "900 K": [4.8, 4.8, 4.7, 4.5]}, "highest_power_factor_over_relaxation_time_1e10_W_per_m_K2_s": {"300 K": 20, "600 K": 25, "900 K": 26}, "doping_at_that_power_factor_per_cm3": {"300 K": 9e+20, "600 K": 1e+21, "900 K": 1e+21}, "seebeck_coefficient_at_that_power_factor_microvolt_per_K": {"300 K": 175, "600 K": 214, "900 K": 241}, "gap_of_these_bands_eV": 3.49}, "structure": {"origin_choice": 2, "cell": {"a": 9.86}, "sites": [["Pt", "16c", 0, 0, 0], ["Sc", "16d", 0.5, 0.5, 0.5], ["O", "8b", 0.375, 0.375, 0.375], ["O", "48f", 0.3486, 0.125, 0.125]], "relaxed_in": "r²SCAN", "starting_structure": "a calculated one from the Materials Project"}, "ground_state": {"method": "r²SCAN", "program": "dft", "energy_above_hull_meV_per_atom": 0, "magnetic_order": "none"}, "notes_on_the_results": {"notes": ["The bands are r²SCAN's, corrected by a fit to HSE06's own levels at 33 k-points. Near the edges the fit misses a point that is left out of it by about 4 meV, on average.", "The bands have a gap of 3.49 eV, against a gap of 2.12 eV in r²SCAN with spin–orbit coupling.", "Within 0.3 eV of their top, the valence bands have maxima at X (3 valleys, shared by 2 bands). Valleys with a barrier of under 15 meV between them count as one.", "The highest power factor is sought among the dopings of 10¹⁷ to 10²¹ per cm³ that give the coefficient the carriers' own sign, and leave the Fermi level within 0.5 eV of the gap. At 600 and 900 K it is still rising at one of those limits."]}, "run_times": {"this_property": ["r²SCAN+SOC single point with band energies, 3 runs (22 atoms, 4×4×4 k-mesh): from 10 s (bands at 3 k-points) to 43 s (bands at 66 k-points) on 16 vCPUs (AMD EPYC), summing to 69 s.", "Gaussian-process model of a hybrid's correction to the bands, 3 runs: 1 s each on 4 vCPUs (Intel Xeon), summing to 3 s.", "HSE06+SOC single point with band energies, 3 runs (22 atoms, 16 k-points, light settings): from 61 s (bands at 9 k-points) to 98 s (bands at 12 k-points) on 32 vCPUs, summing to 3.8 min.", "BoltzTraP2, band interpolation and Boltzmann transport (22 atoms, 17 bands, 42 irreducible k-points): 10 s on 4 vCPUs (Intel Xeon).", "BoltzTraP2, band interpolation and search for valleys (22 atoms, 17 bands, 42 irreducible k-points): 2 s on 4 vCPUs (Intel Xeon).", "Together these used 2.4 vCPU-hours."]}}